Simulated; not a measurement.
{"formula": "SrLaBi2S6", "space_group": "P2_1/c", "property": "refractive index and optical absorption", "method": {"name": "r²SCAN+rVV10 by independent particles, moved to HSE06's gap, without excitons, local fields, phonons or spin–orbit coupling", "program": "dft", "known_error": "In our tests on 54 crystals with direct gaps over 1.2 eV, it missed the refractive index measured below the gap by 3% on average, while Abbe numbers were about a quarter too high, and absorption near the edge was often only half the measured."}, "notes": ["The onsets share the error of HSE06's gap. In our tests on 56 compounds of Tl, Pb or Bi, HSE06 without spin–orbit coupling missed the measured gap by 0.5 eV on average, and was usually too wide.", "Coordinates of k are in the reciprocal axes of the conventional cell.", "The remaining notes are on the crystal's structure and ground state.", "Without spin–orbit coupling, the gap in r²SCAN+rVV10 of a compound of Pb, Bi or Po can be far wider than the real one, as it is in PbTe and Bi₂Te₃.", "With spin–orbit coupling a gap in r²SCAN+rVV10 is usually too narrow, so it needn't be nearer the real one than the gap without."], "caution": "Some of these results are doubtful; see the notes after them.", "values": {"refractive_index_at_long_wavelengths": 2.99, "electronic_permittivity": 8.93, "refractive_index_at_589_nm": 3.45, "refractive_index_at_589_nm_by_polarisation": {"along b": 3.16, "at 24° from c": 3.42, "at 27° from a": 3.75}, "birefringence_at_long_wavelengths": 0.311, "birefringence_at_589_nm": 0.591, "abbe_number": null, "onset_of_direct_absorption_at_1_per_μm_eV": 1.94, "onset_above_band_gap_eV": 0.59, "onset_of_direct_absorption_at_10_per_μm_eV": 2.76, "direct_absorption_at_589_nm_per_μm": 2.9, "efficiency_of_an_ideal_solar_cell_0.5_μm_thick_by_direct_absorption_percent": 14.8}, "structure": {"cell": {"a": 4.177, "b": 14.772, "c": 16.105, "beta": 92.93}, "sites": [["Sr", "4e", 0.2079, 0.2216, 0.328], ["La", "4e", 0.1857, 0.1254, 0.5914], ["Bi", "4e", 0.2531, 0.6284, 0.4704], ["Bi", "4e", 0.2805, 0.5158, 0.7009], ["S", "4e", 0.1561, 0.5428, 0.2008], ["S", "4e", 0.1864, 0.085, 0.9102], ["S", "4e", 0.2342, 0.1749, 0.1331], ["S", "4e", 0.2866, 0.7093, 0.0288], ["S", "4e", 0.2997, 0.6717, 0.7779], ["S", "4e", 0.3431, 0.0118, 0.4473]], "relaxed_in": "r²SCAN+rVV10", "starting_structure": "a guess, made by putting other elements into another crystal's structure, and relaxing or resizing it with learned potentials"}, "ground_state": {"method": "r²SCAN+rVV10", "program": "dft", "energy_above_hull_meV_per_atom": 0, "magnetic_order": "none"}, "notes_on_the_results": {"notes": ["Every transition is moved up by 0.35 eV, which makes the least direct gap 1.91 eV, as in HSE06. The band gap in HSE06 is 1.34 eV, and without phonons nothing is absorbed between the two.", "The transition across r²SCAN+rVV10's least direct gap, at a point near k = (0, 0, 0.44), is weak: its Kane energy 2|p|²/m is 0.73 eV, as a mean over polarisations. Several states lie at each end, and the Kane energy is summed over those at one end. The first transition at that point whose mean Kane energy is 1 eV or more lies 0.81 eV higher.", "Some polarisation reaches 1 per μm at 1.91 eV, and at 2.16 eV all of them do, a spread of 0.25 eV. The first polarisation lies at 25° from c and the last at 22° from a, 89° apart.", "Up to 9 eV, the mean ε₂, smoothed by 0.1 eV, has a peak of 14 at 4.0 eV.", "Light of 589 nm lies above the direct gap, so the index there is the real part of a complex one, which we haven't tested and which can change fast with the wavelength. The mean index rises by 0.3206 from 656 to 486 nm, for an Abbe number of 7.6, which doesn't count, since the crystal absorbs at or near those wavelengths.", "Sunlight (AM1.5G) offers 34.9 mA/cm² above the band gap of 1.34 eV, of which a film 500 nm thick on a mirror, with no reflection at its front, absorbs 15.7 by direct transitions. With only the radiative loss of a perfect absorber with that gap, a film's efficiency would be 14.8%. With so indirect a gap a real film also absorbs with a phonon's help, as silicon does, and could be far more efficient.", "Local fields, which are strong in a molecule or a molecular ion, would lower the index most along its bonds, and can halve the birefringence. If p, d or f levels of Bi form a band edge, spin–orbit coupling mixes them, which can brighten a weak or forbidden transition, though not one that parity forbids, and can shrink the spread between polarisations. r²SCAN+rVV10 misplaces the f levels of La, so the transitions from or to them are unreliable.", "Spin–orbit coupling, which is left out, narrows the least direct gap by 0.34 eV, and may move the onsets by as much. The absorption at 589 nm could then be much stronger. A solar cell's efficiency could be far from this one.", "The remaining notes are on the crystal's structure and ground state.", "The ground state's band edges weren't searched for again with spin–orbit coupling, so its gap with that may be too wide."]}, "run_times": {"this_property": ["HSE06 single point with band energies (40 atoms, 6 k-points, bands at 9 k-points): 51 s on 32 vCPUs (AMD EPYC).", "r²SCAN+rVV10 single point with independent-particle optics (40 atoms, 40 k-points, 20-point k-mesh for the optics, 422 bands, k·p interpolation between the k-points): 2.7 min on 16 vCPUs (AMD EPYC).", "r²SCAN+rVV10 single point with independent-particle optics (40 atoms, 40 k-points, 1 k-point for the optics, 137 empty bands): 73 s on 16 vCPUs (AMD EPYC).", "Together these used 90 vCPU-minutes."]}}